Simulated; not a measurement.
{"formula": "Mg30MnVO32", "space_group": "P4/mmm", "property": "band gap", "method": {"name": "HSE06, without phonons or spin–orbit coupling", "program": "dft", "known_error": "In our tests on 44 magnetic insulators of 3d metals, HSE06 missed the measured gap, mostly an edge of absorption, by 0.7 eV on average, and was usually too wide."}, "notes": ["Whether the gap is direct is left open, since the calculated cell is nearly 32 copies of a smaller one, whose bands it folds together.", "Excitations within a partly filled d shell can absorb light far below this gap.", "The remaining notes are on the crystal's structure and ground state.", "r²SCAN+U can choose the wrong magnetic order, or give one to a crystal that really has none."], "caution": "The crystal's structure or ground state is in some doubt; see the notes after the results.", "structure": {"cell": {"a": 8.437, "c": 8.437}, "sites": [["Mg", "1a", 0, 0, 0], ["Mg", "1c", 0.5, 0.5, 0], ["Mg", "2e", 0, 0.5, 0.5], ["Mg", "2f", 0, 0.5, 0], ["Mg", "4j", 0.2501, 0.2501, 0], ["Mg", "4k", 0.2505, 0.2505, 0.5], ["Mg", "8s", 0.251, 0, 0.249], ["Mg", "8t", 0.2496, 0.5, 0.2495], ["Mn", "1b", 0, 0, 0.5], ["V", "1d", 0.5, 0.5, 0.5], ["O", "2g", 0, 0, 0.2433], ["O", "2h", 0.5, 0.5, 0.2454], ["O", "4i", 0, 0.5, 0.2486], ["O", "4l", 0.2507, 0, 0], ["O", "4m", 0.2561, 0, 0.5], ["O", "4n", 0.2498, 0.5, 0], ["O", "4o", 0.2462, 0.5, 0.5], ["O", "8r", 0.25, 0.25, 0.2503]], "relaxed_in": "r²SCAN+U (U = 1.7 eV on Mn and 1 eV on V)", "starting_structure": "a calculated one from the Materials Project"}, "values": {"band_gap_eV": 3.23, "gap_type": null, "least_direct_gap_eV": null, "sizes_of_the_largest_moments_within_atomic_spheres_μB": {"Mn": 4.21, "V": 2.23}}, "ground_state": {"method": "r²SCAN+U", "program": "dft", "energy_above_hull_meV_per_atom": 10, "band_gap_eV": 2.54, "magnetic_order": "ferrimagnetic", "kind_of_order_is_decided_in_this_method": false}, "notes_on_the_results": {"notes": ["The remaining notes are on the crystal's structure and ground state.", "The lowest calculated mixture of competing phases rests on the fitted energy of Mn, with which that metal's compounds are usually off by 0.1 eV for each of its atoms, and seldom by over 0.3. Alloys and other metal-rich compounds of Mn are left out in r²SCAN+U, and one of them might lower the mixture.", "The magnetic order is undecided, since the lowest states are too close to rank with confidence."]}, "run_times": {"this_property": ["HSE06 single point with band energies (64 atoms, 8 k-points, bands at 2 k-points, spin-polarised): 34 s on 32 vCPUs (AMD EPYC)."]}}